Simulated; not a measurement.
{"formula": "RhPd6Cu", "space_group": "P4/mmm", "property": "relaxed structure and formation energy", "method": {"name": "r²SCAN", "program": "dft", "known_error": "On alloys and other crystals with few anions or none in our tests, it missed measured formation enthalpies by 0.05 eV per atom and volumes by 1.5% on average. Its competing phases and elements may have used any of our builds. Put on one zero, their energies agreed within 0.13 meV per atom in nine of ten, but about one magnetic run in fifty ended in another state."}, "notes": ["A learned potential took the relaxation's first steps, and DFT finished it. No distortion of lower symmetry was looked for, except any that an order of spins or orbitals brings, so the crystal may be unstable against one.", "The hull is built from a list of measured and predicted phases of these elements, in the same method. Most of those were relaxed by a learned potential and then loosely by DFT, which in a few left the potential's cell as it was.", "In our tests the cohesive energies of 22 transition metals missed by 0.4 eV per atom on average, and a compound carries its elements' errors in proportion.", "The states at the Fermi level are averaged over about 0.1 eV.", "A label such as Pd1 counts that element's sites, in the structure's order.", "The formation energy is relative to fcc Rh, fcc Pd (ferromagnetic in r²SCAN, unlike the real metal; the moments lower that metal by about 10 meV per Pd atom) and fcc Cu.", "Our list of phases has no other structure of this formula, so none was compared.", "The calculation leaves out spin–orbit coupling, which is strong on Rh, and can change or remove the moments, and with them the order and any gap.", "r²SCAN can give a metal moments that are too large, or that the real one lacks, and can choose the wrong order."], "structure": {"cell": {"a": 3.872, "c": 7.723}, "sites": [["Rh", "1a", 0, 0, 0], ["Pd", "1c", 0.5, 0.5, 0], ["Pd", "1d", 0.5, 0.5, 0.5], ["Pd", "4i", 0, 0.5, 0.2533], ["Cu", "1b", 0, 0, 0.5]], "relaxed_in": "r²SCAN", "before_relaxation": {"source": "a calculated one from the Alexandria database", "space_group": "P4/mmm", "cell": {"a": 3.914, "c": 7.805}, "sites": [["Rh", "1a", 0, 0, 0], ["Pd", "1c", 0.5, 0.5, 0], ["Pd", "1d", 0.5, 0.5, 0.5], ["Pd", "4i", 0, 0.5, 0.2532], ["Cu", "1b", 0, 0, 0.5]]}}, "values": {"formation_energy_eV_per_atom": 0.003, "energy_above_hull_meV_per_atom": 34, "cohesive_energy_eV_per_atom": 4.24, "band_gap_eV": 0.0, "states_at_fermi_level_per_eV_per_atom": 0.96, "unenhanced_sommerfeld_coefficient_mJ_per_K2_per_mol_of_atoms": 2.26, "density_g_per_cm3": 11.54, "volume_Å3_per_atom": 14.47, "magnetic_order": "ferromagnetic", "kind_of_order_is_decided_in_this_method": true, "net_moment_μB_per_formula_unit": 3.4, "dimensions_of_bonding": 3, "is_polar": false, "nearest_neighbours_Å": {"Pd–Cu": 2.72, "Pd–Pd": 2.72, "Rh–Pd": 2.74}, "neighbours": {"Rh": "12 Pd (4 at 2.74 and 8 at 2.75 Å) [cuboctahedron]", "Pd1": "4 Rh at 2.74 Å and 8 Pd at 2.75 Å [cuboctahedron]", "Pd2": "8 Pd at 2.72 Å and 4 Cu at 2.74 Å [cuboctahedron]", "Pd3": "8 Pd (2 at 2.72, 4 at 2.74 and 2 at 2.75 Å), 2 Cu at 2.72 Å and 2 Rh at 2.75 Å [cuboctahedron]", "Cu": "12 Pd (8 at 2.72 and 4 at 2.74 Å) [cuboctahedron]"}, "shortest_distances_of_other_pairs_Å": {"Rh–Cu": 3.86, "Rh–Rh": 3.87, "Cu–Cu": 3.87}, "lowest_mixture_of_other_formulas": [{"formula": "Pd", "share_of_atoms": 0.625}, {"formula": "PdCu", "space_group": "Pm-3m", "share_of_atoms": 0.25, "formation_energy_eV_per_atom": -0.124, "structure_is_from": "the Materials Project"}, {"formula": "Rh", "share_of_atoms": 0.125}], "energy_above_that_mixture_meV_per_atom": 34}, "run_times": {"relaxation_and_ground_state": ["The learned potential PET-MAD, first guess at the structure, which DFT may not use (8 atoms): 11 s on 4 vCPUs (Intel Xeon).", "r²SCAN single point, 12 runs: from 7 s (8 atoms, 294 k-points, light settings) to 35 s (16 atoms, 150 k-points, spin-polarised, light settings) on 4 vCPUs (AMD EPYC), summing to 3.9 min.", "r²SCAN single point, 5 runs (spin-polarised): from 13 s (16 atoms, 150 k-points, light settings) to 53 s (32 atoms, 196 k-points) on 16 vCPUs (AMD EPYC), summing to 2.3 min.", "r²SCAN relaxation, 3 runs (spin-polarised): from 13 s (8 atoms, 384 k-points, 5 steps) to 44 s (16 atoms, 392 k-points, 5 steps) on 16 vCPUs (AMD EPYC), summing to 73 s.", "r²SCAN single point (16 atoms, 392 k-points, spin-polarised): 2.4 min on 16 vCPUs (AMD EPYC).", "r²SCAN single point (32 atoms, 196 k-points, spin-polarised): 11 min on 32 vCPUs (AMD EPYC).", "r²SCAN relaxation (16 atoms, 392 k-points, spin-polarised, 6 steps): 7.8 min on 16 vCPUs (AMD EPYC).", "r²SCAN single point with band energies (8 atoms, 784 k-points, bands at 175 k-points, spin-polarised): 22 s on 16 vCPUs (AMD EPYC).", "Together these used 9.9 vCPU-hours."]}}